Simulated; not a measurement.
{"series": "Co(0001) | about 7.5 C atoms per nm² | another conductor", "what_changes": "that conductor, and with it the match of the lattices", "about": "These values are gathered from the members' own records, and the series may have further members that aren't given here. A pair of members is compared in the methods that have both. The methods disagree on it if two put it in opposite orders, each by more than any stated margin, and it's otherwise too close to tell if one is within that margin. Signs are counted likewise. A percentage is null where the mean size is within the margin. Agreement between methods doesn't show that they're right.", "quantities": [{"quantity": "the specific resistance at 300 K, in fΩ m²", "methods_and_checks": ["Landauer transmission at zero bias between perfect leads, by plane-wave DFT, with every method on one structure. The value is 1/G − (1/G₁ + 1/G₂)/2, where G₁ and G₂ are the ballistic conductances of the two leads alone. In a magnet each spin's resistance is found alone, and the two are combined in parallel. A join with foreign atoms is in the lowest form that was found with the conductors' faces free to rearrange, and not as a process would leave it. Leads of one conductor are aligned or twinned, so their clean join has no ordinary grain boundary and little or no resistance, whereas two conductors' has its own. Its values can differ twofold between nearly tied forms, or between repeats. This method missed its lab check. On sharp joins of 27 pairs of elemental metals, the main method differed from the resistances measured in cold, mostly sputtered multilayers by a factor of 1.8 on average, with 16 too high, and several off by over threefold. A magnet counted by a quarter of the sum of its two spins' resistances. Without the 4 pairs that mix most in those samples the mean factor was 1.6. Where two pairs' measurements differ by over 75%, it ordered them rightly 83% of the time. Through a layer of h-BN it was many orders of magnitude under the one measurement, whose transferred sheet may not have been in clean contact. We found no usable measurement for a conducting liner, a residue or a compound's join."], "members": [{"member": "Cu(111)"}, {"member": "Co(0001)"}, {"member": "Ru(0001)"}]}, {"quantity": "the least work of separation that was found, with the foreign atoms free to take either face, in J/m²", "methods_and_checks": ["Plane-wave DFT, at 0 K, with the other methods as single points. A join with foreign atoms is in the lowest form that was found with the conductors' faces free to rearrange, and not as a process would leave it. Leads of one conductor are aligned or twinned, so their clean join has no ordinary grain boundary and little or no resistance, whereas two conductors' has its own. Its values can differ twofold between nearly tied forms, or between repeats. The work of separation is the least that was found for a cut at the join, with the foreign atoms free to take any place on either face, so a fast crack may need more. The leads' atoms only relax after each such move, though that can rebuild a face. None comes from or goes to the bulk on parting, so the faces keep any vacancies of the join. Works of adhesion missed our lab check, on 12 similar pairs, nearly all with Cu. Clean cells at 0 K differed from the measurements, most of which were made hot, by 99% of their size on average (10 too high)."], "members": [{"member": "Cu(111)"}, {"member": "Co(0001)"}, {"member": "Ru(0001)"}]}]}